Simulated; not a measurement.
{"formula": "LaFe6Si6", "space_group": "P6/mmm", "property": "magnetic moments under pressure", "method": {"name": "r²SCAN, from cells of slightly less and more volume with the shape and atoms relaxed, at 0 K", "program": "dft", "known_error": "In our tests of r²SCAN on three strongly magnetic metals, the net moment's fall with pressure was within 12% of the measured one in two of them, but three times too small in YFe₂, and in 29 crystals whose d ln m/d ln V was 1 or more, another meta-GGA found no magnetic order in half, and typically differed by a factor of two in the rest."}, "notes": ["The remaining notes are on the crystal's structure and ground state.", "r²SCAN puts the magnetic metals Cr, Fe and Co too low in energy beside many of their compounds, so one that has been made can seem unstable, most of all where that element is among its competing phases.", "r²SCAN can give a metal moments that are too large, or that the real one lacks, and can choose the wrong order."], "structure": {"cell": {"a": 5.041, "c": 8.015}, "sites": [["La", "1a", 0, 0, 0], ["Fe", "6i", 0.5, 0, 0.2552], ["Si", "2c", "1/3", "2/3", 0], ["Si", "2d", "1/3", "2/3", 0.5], ["Si", "2e", 0, 0, 0.355]], "relaxed_in": "r²SCAN", "starting_structure": "a guess, made by putting other elements into a known structure and scaling its cell"}, "values": {"log_moment_slope_with_log_volume": 1.11, "hydrostatic_bulk_modulus_GPa": 135}, "ground_state": {"method": "r²SCAN", "program": "dft", "energy_above_hull_meV_per_atom": 126, "magnetic_order": "antiferromagnetic"}, "notes_on_the_results": {"notes": ["With 2% less and more volume (steps of 0.02 in ln V), and the shape and atoms relaxed, in the same magnetic order, the pressure changes by +2.78 and −2.60 GPa, which is a bulk modulus of 135 GPa. Each 1% of volume changes a by 0.38% and c by 0.24%.", "The integral of the spin density's size, which is 1.24 μB per atom, changes by −2.34% when squeezed and by +2.09% when stretched, so d ln m/d ln V is 1.11."]}, "run_times": {"this_property": ["r²SCAN relaxation in a fixed cell, 5 runs (13 atoms, 600 k-points, spin-polarised): from 15 s (2 steps) to 43 s (3 steps) on 16 vCPUs, summing to 1.9 min."]}}